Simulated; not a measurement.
{"formula": "Y6BiAs2Te3", "space_group": "C2/m", "property": "Bader charges", "method": {"name": "r²SCAN+rVV10, with Bader's analysis of the density", "program": "our DFT code", "known_error": "In our tests on over 100 crystals, our DFT code's and VASP's mean charges of an element differed by 0.01 e in the median, and by about 0.3 e at most, in perchlorates, where our DFT code's match a calculation with all the electrons."}, "notes": ["A Bader charge is not an oxidation state: in a salt it's usually smaller, and in an alloy it also counts how the atoms share the space.", "Our own script averages the atoms' charges, and gives any maximum of the density on a bond between two like atoms of a non-metal or metalloid to those atoms.", "Electrons between the atoms, as in an electride, count as an atom's unless the density has a maximum there.", "The values leave out spin–orbit coupling."], "values": {"mean_charges_e": {"Y": 1.71, "Bi": -1.73, "As": -2.07, "Te": -1.46}, "mean_basin_volumes_Å3": {"Y": 16.7, "Bi": 41.4, "As": 34.8, "Te": 41.0}}, "structure": {"cell": {"a": 18.765, "b": 4.249, "c": 8.638, "beta": 103.93}, "sites": [["Y", "4i", 0.1703, 0, 0.1149], ["Y", "4i", 0.1754, 0, 0.5677], ["Y", "4i", 0.4872, 0, 0.7435], ["Bi", "2a", 0, 0, 0], ["As", "4i", 0.3316, 0, 0.6628], ["Te", "2c", 0, 0, 0.5], ["Te", "4i", 0.3379, 0, 0.1658]], "relaxed_in": "r²SCAN+rVV10", "starting_structure": "a calculated one from the Alexandria database"}, "ground_state": {"method": "r²SCAN+rVV10", "program": "our DFT code", "energy_above_hull_meV_per_atom": 20, "magnetic_order": "none"}, "run_times": {"this_property": ["Our DFT code, r²SCAN+rVV10 single point with Bader charges (12 atoms, 288 k-points): 22 s on 16 vCPUs (AMD EPYC)."]}}